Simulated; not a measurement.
{"formula": "Ag2InBSe4", "space_group": "I-4", "property": "piezoelectric response", "method": {"name": "r²SCAN, from the Berry phases and stresses of strained cells, the Born charges and the vibrations at Γ, at 0 K", "program": "dft", "known_error": "In our tests of r²SCAN on three crystals like wurtzite, d₃₃ was 2 to 20% from the measured one, and a soft crystal's coefficients, or those whose electrons' and atoms' parts largely cancel, can be much further off."}, "notes": ["The coefficients are the independent ones of one domain, in Voigt's notation, with x along a and y in the plane of a and b. e is for a held strain, and d for a free crystal.", "The remaining notes are on the crystal's structure and ground state.", "r²SCAN puts Cu's and Ag's filled d levels too high, so such a compound's gap is typically 0.6 to 1.1 eV too narrow, and can close."], "caution": "Some of these results are doubtful; see the notes after them.", "structure": {"cell": {"a": 5.929, "c": 10.691}, "sites": [["Ag", "2a", 0, 0, 0], ["Ag", "2c", 0, 0.5, 0.25], ["In", "2b", 0, 0, 0.5], ["B", "2d", 0, 0.5, 0.75], ["Se", "8g", 0.2073, 0.2938, 0.8573]], "relaxed_in": "r²SCAN", "starting_structure": "a calculated one, made by putting other elements into a structure from the Materials Project or the Crystallography Open Database and relaxing it with the learned potential PET-OMat"}, "values": {"largest_longitudinal_e_C_per_m2": 0.36, "largest_longitudinal_d_pC_per_N": null, "largest_shear_d_pC_per_N": null, "size_of_hydrostatic_d_pC_per_N": 0.0, "largest_longitudinal_g_mV_m_per_N": null, "largest_thickness_coupling_k2_percent": null, "largest_shear_thickness_coupling_k2_percent": null, "largest_clamped_film_e31f_C_per_m2": 0.64, "largest_harvesting_figure_GPa": null, "e_C_per_m2": {"e14": -0.47, "e15": -0.03, "e31": -0.1, "e36": 0.01}, "d_pC_per_N": null, "elastic_constants_GPa": {"C11": 82.0, "C12": 52.5, "C13": 54.2, "C33": 74.0, "C44": 11.1, "C66": 23.4, "C16": -0.4}}, "ground_state": {"method": "r²SCAN", "program": "dft", "energy_above_hull_meV_per_atom": 32, "magnetic_order": "none"}, "notes_on_the_results": {"notes": ["Strain coefficients, for a free crystal, as calculated but too unsure to count: d₁₄ = −42.5, d₁₅ = −2.8, d₃₁ = −3.3 and d₃₆ = 0.3 pC/N.", "The longitudinal e is largest in size along (x, y, z) = (0.62, 0.53, 0.58), at −0.36 C/m². Of that, +0.64 comes from the electrons with the atoms held, and −1.00 from the atoms' shifts.", "The coupling k² of a plate's longitudinal thickness vibration is too unsure to count as a result, since a strain or a vibration is so soft that a small error in its stiffness would change it by more than a quarter. A shear thickness vibration's k² is too unsure to count as a result, since a small error in the forces would change it by more than a quarter.", "In a film that its substrate holds in the plane, the transverse coefficient e₃₁,f, which is the charge on its faces for a stretch in the plane, is up to 0.64 C/m² in size, with the film's normal along (x, y, z) = (0.74, 0.41, 0.54). With that normal, e₃₁,f is +0.64 C/m² for a stretch along (x, y, z) = (−0.19, −0.64, 0.75), against +0.17 for one across that. Of the +0.64, −0.76 comes from the electrons with the atoms held, and +1.40 from the atoms' shifts. Its square over the permittivity is too unsure to count as a result, since a small error in the forces would change that by more than a quarter.", "The strain coefficients d are too unsure to count one by one, since together they would change by more than a quarter with C₁₁, C₂₂, … C₆₆ each 1 GPa stiffer and the vibrations stiffer by their likely error. Most of that change comes from the vibrations, the lowest of which is at 19 cm⁻¹. So stiffened, the largest longitudinal d would be 8.9 pC/N, a plate's largest voltage coefficient g would be 84.7 mV m/N and the largest shear coefficient would be 23.1 pC/N. The crystal isn't polar, so an equal pressure on all sides gives no polarisation.", "Those oversensitive figures came out as follows: the longitudinal k² 1.5%, the shear k² 16.4%, e₃₁,f²/ε 4.0 GPa, the largest longitudinal d 16.5 pC/N, a plate's largest g 145.4 mV m/N and the largest shear coefficient 42.6 pC/N.", "The lowest vibration at Γ, at 19 cm⁻¹, is too near zero to tell whether the crystal would distort."]}, "run_times": {"this_property": ["r²SCAN DFPT Γ-point phonons, permittivity and Born charges with their ground state (8 atoms, 128 k-points, 432-point k-mesh for the density and further k-points of its own for the field's response): 98 s on 16 vCPUs (AMD EPYC).", "r²SCAN single point with Berry-phase polarisation, 4 runs (8 atoms, 6×6×6 k-mesh): 48 s to 1.9 min each on 4 vCPUs (AMD EPYC), summing to 5.1 min.", "r²SCAN single point with Berry-phase polarisation (8 atoms, 6×6×6 k-mesh): 33 s on 16 vCPUs (AMD EPYC).", "Together these used 55 vCPU-minutes."]}}